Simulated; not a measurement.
{"formula": "RbOs2O6", "space_group": "Fd-3m", "property": "sound speeds, the Debye temperature, and rough estimates of the thermal conductivity", "method": {"name": "Christoffel's equation for sound, starting from the crystal as relaxed in PBE", "program": "dft", "run_in": "PBE", "by_quantity": ["Debye temperature, longitudinal speed of sound, transverse speed of sound: PBE, from the elastic constants"], "in_general": "The elastic constants, from strained cells in the ground state's own method, give the speeds and the Debye temperature. Cahill's model gives the conductivity of a glass, and Slack's formula a rough one for the crystal, with no scattering calculated and the anharmonicity guessed from Poisson's ratio. In our test on 51 measured crystals, with r²SCAN's elastic constants, Slack's was typically off by a factor of 2.6, either way. The ground state's own program gives the stresses. Our own scripts fit the elastic constants to them, and apply the published formulas."}, "structure": {"origin_choice": 2, "cell": {"a": 10.207}, "sites": [["Rb", "8a", 0.125, 0.125, 0.125], ["Os", "16d", 0.5, 0.5, 0.5], ["O", "48f", 0.4354, 0.125, 0.125]], "relaxed_in": "PBE", "starting_structure": "a measured one from the Crystallography Open Database"}, "values": {"longitudinal_sound_speed_of_a_polycrystal_in_km/s": 5.88, "shear_sound_speed_of_a_polycrystal_in_km/s": 3.43, "Debye_mean_of_the_sound_speeds_in_km/s": 3.8, "highest_sound_speed_in_any_direction_in_km/s": 6.06, "lowest_sound_speed_in_any_direction_in_km/s": 3.11, "acoustic_impedance_of_a_polycrystal_in_MRayl": 41.3, "Debye_temperature_from_the_elastic_constants_in_K": 461, "least_lattice_thermal_conductivity_at_300_K_by_Cahill's_model_in_W/(m_K)": 1.02, "lattice_thermal_conductivity_at_300_K_by_Slack's_formula_in_W/(m_K)": null}, "notes_on_the_results": {"notes": ["Sound, from the elastic constants by the DFT code's PBE: in a polycrystal 5.88 km/s lengthwise and 3.43 in shear, from a bulk modulus of 132 GPa, a shear modulus of 82.8 GPa and a density of 7.02 g/cm³. Its acoustic impedance is 41.3 MRayl.", "The three waves' speeds in km/s are 5.63, 3.67 and 3.67 along a. Over all directions they range from 3.11 to 6.06.", "Debye temperature: 461 K, from a mean speed of 3.80 km/s, which is over the single crystal's directions and weights the slowest waves most.", "Cahill's model gives 1.02 W/(m K) at 300 K for the conductivity that its lattice would have as a glass, which is roughly the least that it could have.", "In PBE it is a metal, whose electrons carry and scatter heat, so Slack's estimate is left out."]}, "run_times": {"this_calculation": ["PBE relaxation in a fixed cell for the elastic constants, 2 runs (18 atoms, 10×10×10 k-mesh, 5 steps): 42 to 53 s each on 16 vCPUs (AMD EPYC)."]}}